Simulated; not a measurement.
{"material": "amorphous SiO₂/largely crystalline HfO₂ with an oxide layer of 75% Lu and 25% Be", "family": "dipole layers between amorphous silica and largely crystalline hafnia", "design": {"dopant": "Lu", "codopant": "Be", "share": 25}, "added_cations_1e14_per_cm2": {"Be": 1.81, "Lu": 5.44}, "method": "Learned potentials made this structure. NEP89 quenched the two films, and PET-MAD relaxed them, and then, with every mass set to 25 u, melted the middle of the stack at 5000 K, held it at 3200 K for 4.5 ps, cooled it to 1400 K in 9 ps and then to 100 K, and relaxed it. r²SCAN at 500 eV (PAW, Γ point, dipole correction) then relaxed it for up to 12 steps, towards 0.12 eV/Å. Atoms tagged 0 stayed where the potentials put them, and those tagged 2 moved as one body. The undoped stacks' and crystalline oxides' values were calculated beforehand in the DFT code, with the same PAW files. A threshold shift is the vacuum step of a blank, which is the same stack with a layer of HfO₂, less this stack's.", "check_against_measurements": "This method missed its check: for six elements, differences between mean shifts were 0.32 V off, where 0.25 was allowed and predicting no change gives 0.44. That supports a large change's direction, and not its size. The other quantities are unchecked. No measured shift was compared for Be. No measured shift was compared for Lu.", "limits": "There is no silicon channel, gate metal or fixed charge, and the layer was put at the interface by hand. The potentials have no explicit long-range electrostatics. PET-MAD's energies favour large dipoles more than r²SCAN's do, so it probably exaggerates differences between layers. The slab's free faces can set its gap. The melt's height is fixed by an assumed volume for each oxide, which the added thickness mostly repeats.", "note": "This is one small glass. Its step scatters from glass to glass by 0.6 to 1.2 V, depending on the layer, so only the mean of many is a prediction. A state's shares are as the DFT code divides it among the atoms, and another division would give other shares.", "zero_of_the_shifts": "The blank only adds HfO₂ to HfO₂, which should shift nothing, yet its vacuum step lies 0.26 ± 0.05 V from that of the stack with no layer, for an unknown cause. So the zero of these shifts is unsure by about that much, and those from the blank were mostly more negative than the measured ones. This layer's mean shift is negative from the blank and positive from the stack with no layer, so the calculation doesn't show which way it moves a threshold.", "threshold_shift_of_all_cells_V": {"mean": -0.246, "standard_error": 0.077, "cells": 128, "mean_from_the_stack_with_no_layer": 0.019}, "r2SCAN": {"vacuum_step_hafnia_less_silica_eV": -1.326, "slab_gap_eV": 3.356, "highest_filled_state_shares": {"Si": 0.0, "O": 0.9, "Hf": 0.01, "Lu": 0.06, "Be": 0.03}, "lowest_empty_state_shares": {"Si": 0.0, "O": 0.44, "Hf": 0.56, "Lu": 0.0, "Be": 0.0}, "threshold_shift_V": 0.365, "largest_force_left_eV_per_angstrom": 0.171, "dopants": {"Be": {"effective_coordination_number": 2.76, "oxygen_bond_angstrom": 1.54, "share_of_its_oxygens_on_Si": 0.0, "share_of_its_oxygens_on_Hf": 0.83}, "Lu": {"effective_coordination_number": 4.62, "oxygen_bond_angstrom": 2.184, "share_of_its_oxygens_on_Si": 0.6, "share_of_its_oxygens_on_Hf": 0.4}}, "Si_O_Si_bridges": 42, "oxygens_on_one_Si": 12, "O_O_bonds": 0}, "structure_from_the_learned_potentials": {"cell_angstrom": [10.5, 10.5, 29.0], "elements": "Si O Si O O Si Si O Si O O O O Si O Si O O O O Si O Si O O Si Si Si O O O O Si O O Si O O O Si O O O Si O Si O O O O O O O Si Si O O O O O O O Si Si Si O Si O O Si O O Hf Hf Hf Hf Hf O O O Hf Hf O Hf Hf O O O O O O Hf O O O O O O Hf Hf O Hf O O O O O O Hf O O O Hf O Hf O Hf Hf O O O O O Hf O Hf O O O O O Hf Hf O Hf Hf O O O O O O O O O O Lu Lu O Be O O O Lu Lu O Lu Lu O Be O O O", "tags": "1111001010010000000001011110000101010010101000101011001100011111111100112221222221112211211212121111121211121212221211212212121212211221211121221111111111111111111", "positions_angstrom": [[7.046, 4.738, 9.303], [2.554, 1.764, 12.588], [0.971, 1.618, 11.813], [0.754, 8.248, 13.202], [0.617, 8.298, 5.974], [5.634, 7.336, 8.655], [6.428, 3.18, 13.698], [6.863, 6.361, 9.105], [10.096, 8.34, 12.157], [8.092, 10.269, 8.051], [0.619, 5.64, 6.11], [4.854, 7.94, 9.956], [3.835, 1.949, 5.484], [0.667, 4.243, 6.94], [4.625, 6.351, 7.829], [8.202, 0.136, 6.456], [4.425, 3.103, 7.726], [7.179, 9.641, 5.644], [0.771, 4.534, 8.539], [8.822, 2.155, 8.685], [4.677, 1.736, 8.564], [5.692, 4.133, 9.902], [8.435, 2.931, 7.318], [2.486, 9.033, 9.806], [8.585, 0.528, 16.128], [2.316, 5.68, 11.774], [1.805, 1.292, 14.051], [1.352, 7.004, 6.57], [7.817, 1.752, 6.333], [5.42, 7.312, 5.483], [9.778, 3.491, 6.618], [0.023, 8.883, 10.647], [3.579, 0.453, 6.127], [3.877, 6.874, 19.144], [2.006, 3.444, 6.508], [3.575, 8.432, 10.839], [9.753, 10.49, 5.976], [1.272, 7.04, 8.204], [1.504, 5.348, 13.09], [5.799, 8.831, 6.049], [0.165, 2.988, 11.834], [2.869, 7.014, 6.022], [4.096, 1.629, 10.07], [7.788, 0.97, 9.099], [6.238, 1.427, 8.888], [0.658, 9.84, 6.472], [8.129, 5.01, 10.528], [2.009, 0.063, 5.918], [9.544, 6.623, 9.257], [0.725, 9.852, 8.081], [8.088, 0.34, 10.545], [8.811, 9.294, 12.633], [3.978, 0.544, 7.705], [3.627, 3.347, 6.33], [8.464, 6.679, 10.476], [1.047, 0.75, 10.436], [5.976, 8.555, 7.642], [4.214, 4.76, 5.731], [7.401, 4.099, 7.841], [1.37, 2.583, 14.925], [3.051, 7.175, 11.784], [3.719, 9.527, 12.031], [5.084, 4.486, 11.387], [0.544, 6.009, 9.186], [7.648, 9.562, 11.478], [3.472, 4.623, 11.328], [1.043, 9.77, 9.703], [7.67, 8.136, 10.628], [4.566, 9.791, 5.566], [4.319, 6.324, 6.226], [5.49, 3.131, 12.272], [1.201, 5.882, 10.617], [6.889, 4.365, 21.985], [9.476, 2.612, 23.084], [4.226, 9.614, 23.077], [4.788, 4.06, 16.605], [9.478, 9.612, 23.081], [8.329, 0.866, 23.509], [5.48, 6.113, 21.501], [2.758, 6.114, 21.696], [1.642, 4.365, 21.988], [5.79, 6.105, 19.081], [0.568, 5.588, 17.915], [0.356, 2.422, 19.304], [9.475, 6.111, 23.083], [5.52, 4.368, 23.46], [1.637, 4.264, 19.901], [9.669, 7.954, 19.454], [0.27, 7.867, 23.45], [2.728, 4.706, 16.713], [4.339, 4.33, 18.834], [1.642, 7.866, 21.98], [2.579, 8.171, 15.907], [8.328, 4.365, 23.512], [6.12, 7.928, 19.779], [0.269, 4.36, 23.458], [1.955, 8.296, 19.87], [1.411, 0.808, 19.953], [0.322, 9.57, 19.301], [0.852, 3.77, 16.394], [4.059, 0.592, 19.547], [6.891, 7.86, 21.982], [6.748, 4.482, 19.887], [2.755, 2.617, 21.7], [6.83, 1.828, 19.21], [1.644, 2.396, 17.746], [9.636, 2.865, 17.389], [0.231, 2.607, 21.502], [4.95, 2.302, 19.344], [8.01, 6.111, 21.69], [4.1, 9.287, 17.825], [5.477, 2.623, 21.501], [6.893, 0.865, 21.982], [2.755, 9.616, 21.689], [4.598, 7.993, 16.28], [5.518, 0.866, 23.449], [7.892, 3.419, 18.535], [4.091, 8.961, 19.739], [8.329, 7.858, 23.509], [2.676, 0.255, 14.906], [8.005, 2.617, 21.695], [3.079, 7.869, 23.507], [9.446, 3.983, 19.743], [4.226, 2.616, 23.086], [8.292, 5.865, 18.103], [1.64, 0.865, 21.982], [6.351, 10.036, 12.262], [3.079, 0.863, 23.508], [6.414, 1.636, 14.072], [0.228, 9.616, 21.496], [5.52, 7.865, 23.453], [2.585, 5.425, 18.623], [9.164, 6.438, 16.243], [3.078, 4.368, 23.517], [4.228, 6.116, 23.086], [9.825, 5.996, 19.45], [5.478, 9.611, 21.494], [1.235, 9.775, 17.53], [6.662, 3.884, 17.12], [5.341, 6.206, 17.033], [0.235, 6.11, 21.503], [9.652, 0.797, 18.771], [0.269, 0.86, 23.456], [8.002, 9.612, 21.7], [7.736, 4.101, 13.517], [7.827, 6.972, 14.971], [4.647, 1.009, 11.95], [6.203, 6.102, 14.002], [5.404, 4.119, 14.66], [1.202, 8.568, 16.534], [5.816, 9.326, 15.624], [10.373, 7.88, 16.3], [5.789, 5.772, 11.995], [7.359, 10.322, 14.697], [2.933, 0.583, 17.233], [4.45, 2.204, 17.294], [2.744, 8.446, 13.778], [9.959, 4.634, 12.987], [10.086, 4.916, 15.239], [9.259, 1.148, 17.263], [9.388, 6.79, 11.905], [4.48, 7.241, 14.392], [0.527, 0.728, 13.164]]}, "structure_after_r2SCAN": {"cell_angstrom": [10.5, 10.5, 29.0], "elements": "Si O Si O O Si Si O Si O O O O Si O Si O O O O Si O Si O O Si Si Si O O O O Si O O Si O O O Si O O O Si O Si O O O O O O O Si Si O O O O O O O Si Si Si O Si O O Si O O Hf Hf Hf Hf Hf O O O Hf Hf O Hf Hf O O O O O O Hf O O O O O O Hf Hf O Hf O O O O O O Hf O O O Hf O Hf O Hf Hf O O O O O Hf O Hf O O O O O Hf Hf O Hf Hf O O O O O O O O O O Lu Lu O Be O O O Lu Lu O Lu Lu O Be O O O", "tags": "1111001010010000000001011110000101010010101000101011001100011111111100112221222221112211211212121111121211121212221211212212121212211221211121221111111111111111111", "positions_angstrom": [[7.044, 4.732, 9.296], [2.572, 1.766, 12.404], [0.991, 1.671, 11.648], [0.736, 8.243, 13.157], [0.617, 8.298, 5.974], [5.634, 7.336, 8.655], [6.492, 3.072, 13.542], [6.863, 6.361, 9.105], [10.091, 8.338, 12.105], [8.092, 10.269, 8.051], [0.619, 5.64, 6.11], [4.87, 7.937, 9.95], [3.835, 1.949, 5.484], [0.667, 4.243, 6.94], [4.625, 6.351, 7.829], [8.202, 0.136, 6.456], [4.425, 3.103, 7.726], [7.179, 9.641, 5.644], [0.771, 4.534, 8.539], [8.822, 2.155, 8.685], [4.677, 1.736, 8.564], [5.679, 4.142, 9.858], [8.435, 2.931, 7.318], [2.488, 9.006, 9.751], [8.7, 0.555, 15.881], [2.307, 5.647, 11.73], [1.847, 1.251, 13.829], [1.352, 7.004, 6.57], [7.817, 1.752, 6.333], [5.42, 7.312, 5.483], [9.778, 3.491, 6.618], [0.025, 8.899, 10.613], [3.579, 0.453, 6.127], [4.189, 7.032, 18.322], [2.006, 3.444, 6.508], [3.564, 8.41, 10.79], [9.753, 10.49, 5.976], [1.272, 7.04, 8.204], [1.528, 5.31, 13.06], [5.799, 8.831, 6.049], [0.216, 3.049, 11.638], [2.869, 7.014, 6.022], [4.094, 1.624, 10.057], [7.788, 0.97, 9.099], [6.238, 1.427, 8.888], [0.658, 9.84, 6.472], [8.143, 5.012, 10.5], [2.009, 0.063, 5.918], [9.525, 6.613, 9.18], [0.725, 9.852, 8.081], [8.086, 0.363, 10.551], [8.806, 9.291, 12.582], [3.978, 0.544, 7.705], [3.627, 3.347, 6.33], [8.449, 6.691, 10.397], [1.059, 0.77, 10.307], [5.976, 8.555, 7.642], [4.214, 4.76, 5.731], [7.401, 4.099, 7.841], [1.575, 2.503, 14.798], [3.027, 7.147, 11.708], [3.706, 9.507, 11.969], [5.068, 4.454, 11.346], [0.527, 6.006, 9.168], [7.652, 9.543, 11.417], [3.46, 4.602, 11.253], [1.056, 9.762, 9.672], [7.682, 8.159, 10.528], [4.566, 9.791, 5.566], [4.319, 6.324, 6.226], [5.507, 3.074, 12.163], [1.142, 5.866, 10.619], [7.052, 4.34, 21.618], [9.639, 2.587, 22.716], [4.389, 9.59, 22.709], [4.908, 4.01, 16.431], [9.641, 9.587, 22.714], [8.492, 0.841, 23.142], [5.643, 6.088, 21.133], [2.921, 6.089, 21.329], [1.805, 4.34, 21.62], [6.154, 6.038, 18.61], [0.632, 5.613, 17.65], [0.558, 2.477, 18.989], [9.638, 6.086, 22.716], [5.683, 4.343, 23.093], [1.817, 4.274, 19.543], [9.812, 7.962, 19.226], [0.433, 7.842, 23.082], [2.874, 4.782, 16.495], [4.498, 4.46, 18.566], [1.806, 7.84, 21.613], [2.595, 8.129, 15.83], [8.491, 4.34, 23.144], [6.279, 7.861, 19.428], [0.432, 4.336, 23.09], [2.162, 8.157, 19.478], [1.519, 0.782, 19.585], [0.356, 9.62, 18.977], [0.998, 3.83, 16.127], [4.158, 0.595, 19.427], [7.054, 7.835, 21.614], [6.953, 4.37, 19.547], [2.918, 2.592, 21.333], [6.873, 1.541, 19.15], [1.816, 2.438, 17.464], [9.818, 2.835, 17.088], [0.394, 2.582, 21.134], [5.027, 2.247, 19.092], [8.173, 6.086, 21.322], [4.214, 9.504, 17.509], [5.64, 2.598, 21.133], [7.056, 0.84, 21.615], [2.918, 9.591, 21.321], [4.631, 7.902, 16.217], [5.682, 0.842, 23.081], [8.03, 3.013, 18.399], [4.273, 8.975, 19.375], [8.492, 7.833, 23.142], [2.736, 0.15, 14.598], [8.168, 2.592, 21.328], [3.242, 7.844, 23.14], [9.555, 3.959, 19.395], [4.389, 2.592, 22.719], [8.259, 6.078, 17.859], [1.803, 0.84, 21.615], [6.34, 9.933, 12.207], [3.242, 0.838, 23.14], [6.358, 1.522, 13.922], [0.391, 9.591, 21.129], [5.683, 7.84, 23.086], [2.718, 5.601, 18.337], [9.243, 6.436, 15.991], [3.242, 4.343, 23.15], [4.39, 6.09, 22.718], [9.851, 5.996, 19.163], [5.641, 9.586, 21.126], [1.217, 9.871, 17.205], [6.758, 3.629, 17.085], [5.679, 6.059, 16.523], [0.398, 6.085, 21.136], [9.681, 0.876, 18.525], [0.432, 0.835, 23.088], [8.165, 9.587, 21.332], [7.864, 3.862, 13.346], [8.046, 6.868, 14.579], [4.692, 0.954, 11.916], [6.189, 6.125, 14.01], [5.53, 4.035, 14.517], [1.212, 8.584, 16.324], [6.054, 9.04, 15.553], [10.384, 7.917, 16.097], [5.78, 5.706, 12.008], [7.424, 10.218, 14.541], [2.95, 0.621, 16.828], [4.505, 2.158, 17.069], [2.749, 8.4, 13.692], [9.908, 4.656, 12.798], [10.156, 4.882, 15.036], [9.484, 1.178, 16.936], [9.378, 6.815, 11.811], [4.456, 7.24, 14.294], [0.512, 0.786, 12.997]]}, "run_times": ["melt and quench of 2 cells with the learned potential PET-MAD, 64 runs (163 atoms): 2,660 to 5,688 s each on 4 vCPUs (AMD EPYC, Intel Xeon).", "r²SCAN relaxation, 128 runs (163 atoms): 134 to 571 s each on 16 vCPUs (AMD EPYC, Intel Xeon).", "HSE06 single point, 4 runs (163 atoms): 427 to 854 s each on 16 vCPUs (AMD EPYC, Intel Xeon)."]}